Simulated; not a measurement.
{"formula": "Cu2HfSe3", "space_group": "C2/m", "property": "point defect", "of": {"defect": "Fe on Hf's site"}, "method": {"name": "HSE06 supercell at one k-point, with the atoms held where r²SCAN left them after a search in PBEsol, and corrected for its size", "program": "VASP 6.6.1, with our DFT code for the band gap and the permittivities, and pydefect 0.10.1 for the correction", "known_error": "Twelve levels of V to Ni in five semiconductors, none an oxide or halide, lay 0.2 eV too near the valence band on average and up to 0.75."}, "notes": ["Charges from +2 to −4 were calculated, in a supercell of 48 atoms whose images lie 10.3 Å apart. There, at one mean-value k-point, away from Γ, VASP relaxed 39 defect structures with PBEsol, and then, with r²SCAN, the best at each charge that the defect held. A relaxation stops, often at its first step in the second functional, once it is predicted to gain under 4 meV more in the first or 8 meV in the second, and that gain is counted. One that runs out of steps may have up to 50 meV left. The size correction (after Kumagai and Oba) uses a static permittivity of 10 to 22 by axis.", "Where Fe has a partly filled d or f shell, its levels are less sure, since its structures and spins come from semilocal functionals, and a hybrid too can misplace such a shell.", "Only the nearest neighbours are listed, so longer bonds may be left out.", "The remaining notes are on the crystal's structure and ground state.", "r²SCAN puts Cu's and Ag's filled d levels too high, so such a compound's gap is typically 0.6 to 1.1 eV too narrow, and can close."], "caution": "Some of these results are doubtful; see the notes after them.", "values": {"host_band_gap_eV": 1.27, "stable_charges": [0, -1, -2], "transition_levels": [{"charges": "0/-1", "above_valence_band_eV": null, "below_conduction_band_eV": null}, {"charges": "-1/-2", "above_valence_band_eV": 0.93, "below_conduction_band_eV": 0.34}]}, "structure": {"cell": {"a": 19.151, "b": 3.855, "c": 6.842, "beta": 96.83}, "sites": [["Cu", "4i", 0.045, 0, 0.1596], ["Cu", "4i", 0.2906, 0, 0.5587], ["Hf", "4i", 0.3524, 0, 0.9525], ["Se", "4i", 0.0848, 0, 0.8328], ["Se", "4i", 0.2459, 0, 0.2153], ["Se", "4i", 0.4161, 0, 0.6451]], "relaxed_in": "r²SCAN", "starting_structure": "a calculated one, made by putting other elements into a structure from the Materials Project or the Crystallography Open Database and relaxing it with the learned potential PET-OMat"}, "ground_state": {"method": "r²SCAN", "program": "our DFT code", "energy_above_hull_meV_per_atom": 0, "magnetic_order": "none"}, "notes_on_the_results": {"notes": ["VASP then ran HSE06 on five of the defect's structures and on the perfect cell, with the atoms held. Those are the states that were stable in r²SCAN or might become so, with any other spin that lay lowest in PBEsol but that neither of the two could hold, and the hybrid hasn't tested any other charge. The valence-band top is the perfect cell's highest level, moved by r²SCAN's step from its k-point to the true top, and the gap of 1.3 eV is HSE06's by our DFT code. These values leave out spin–orbit coupling, which narrows the ground state's gap by 0.04 eV.", "A carrier is widely spread in the hybrid. In so small a cell its exchange with itself and the size correction then make its level too deep, so that isn't settled. In our tests such acceptors came out 0.15 to 0.35 eV deeper than measured.", "As the Fermi level rises through the gap, the defect's charge goes from 0 to −1, then −2. (0/−1) isn't settled, and came out 0.16 eV above the valence-band top and 1.11 eV below the conduction-band bottom. (−1/−2) lies 0.93 eV above the valence-band top and 0.34 eV below the conduction-band bottom. No positive state was found to be stable in the gap (though the crossing (+1/0) lies only 0.16 eV inside the valence band).", "Counting from the valence-band top, the study from r²SCAN's energies, in the same gap, has (0/−1) at 0.06 eV.", "At a charge of −2, with four unpaired electrons and 92% of the atoms' spin on one Fe, it has 5 Se at 2.45 to 2.93 Å and 3 Cu at 2.68 to 2.93 Å, where Hf had 6 Se at 2.55 to 2.87 Å and 3 Cu at 2.81 to 2.92 Å (of which 1 Se is now 3.16 Å away), and lies 0.3 Å off the site. At a charge of −1, with five unpaired electrons and 81% of the atoms' spin on one Fe, it has 5 Se at 2.41 to 3.02 Å and 3 Cu at 2.71 to 2.78 Å, where Hf had 6 Se at 2.55 to 2.87 Å and 3 Cu at 2.81 to 2.92 Å (of which 1 Se is now 3.09 Å away). At a charge of 0, with four unpaired electrons and 83% of the atoms' spin on one Fe, it has 5 Se at 2.41 to 3.03 Å and 3 Cu at 2.76 to 2.84 Å, where Hf had 6 Se at 2.55 to 2.87 Å and 3 Cu at 2.81 to 2.92 Å (of which 1 Se is now 3.09 Å away).", "At a charge of 0 a carrier has a wide orbital, which in so small a cell gains up to 0.13 eV too much by exchange with itself, so it may be bound that much less.", "In r²SCAN another spin lay about as low at a charge of 0. The hybrid may not have been run with that spin, so such a charge may be more stable than it seems here."]}, "run_times": {"this_property": ["Our DFT code, r²SCAN single point (12 atoms, 36 k-points): 31 s on 4 vCPUs (Intel Xeon).", "Our DFT code, HSE06 single point with band energies (12 atoms, 64 k-points, bands at 3 k-points): 5.1 min on 16 vCPUs (Intel Xeon).", "Our DFT code, r²SCAN single point with band energies (12 atoms, 100 k-points, bands at 4 k-points): 23 s on 4 vCPUs (Intel Xeon).", "Our DFT code, r²SCAN DFPT Γ-point phonons, permittivity and Born charges with their ground state (12 atoms, 135 k-points, 600-point k-mesh for the density and further k-points of its own for the field's response): 11 min on 16 vCPUs (Intel Xeon).", "pydefect, finite-size charge corrections, 46 runs: 1 to 4 s each on 4 vCPUs, summing to 94 s.", "Its runs, timed or not, include those on the perfect crystal, and the semilocal search for the defect's structures."]}}